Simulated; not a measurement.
{"formula": "La2CoGaSb", "space_group": "P4/mmm", "property": "electric field gradients and quadrupole couplings", "method": {"name": "r²SCAN+rVV10", "program": "dft", "known_error": "In our tests on 74 crystals, 83 quadrupole couplings of various elements lay typically 10% from the measured ones, and within 25% four times in five, though small ones can be far off."}, "notes": ["The gradients are for atoms at rest. Vzz is the tensor's principal value of largest size. A coupling is the size of eQVzz/h, for the isotope's tabulated quadrupole moment Q (Stone, IAEA, INDC(NDS)-0833, 2021).", "Spin–orbit coupling is left out, which can move the gradients at and beside Sb. In our tests it moved some heavy elements' by next to nothing, and Bi's in Bi₂Se₃ by over half.", "The remaining notes are on the crystal's structure and ground state.", "r²SCAN puts the magnetic metals Cr, Fe and Co too low in energy beside many of their compounds, so one that has been made can seem unstable, most of all where that element is among its competing phases."], "caution": "Some of these results are doubtful; see the notes after them.", "values": {"sites": {"La": {"Vzz_1e21_V_per_m2": 13.8, "asymmetry": 0.58, "isotope": "139La", "quadrupole_coupling_size_MHz": 68.5, "highest_NQR_line_MHz": 14.2}, "Co": {"Vzz_1e21_V_per_m2": -15.0, "asymmetry": 0.0, "isotope": "59Co", "quadrupole_coupling_size_MHz": 152, "highest_NQR_line_MHz": 32.5}, "Ga": {"Vzz_1e21_V_per_m2": -26.1, "asymmetry": 0.0, "isotope": "69Ga", "quadrupole_coupling_size_MHz": 108, "highest_NQR_line_MHz": 54.0}, "Sb": {"Vzz_1e21_V_per_m2": -4.95, "asymmetry": 0.0, "Vzz_axis": "along c", "isotope": "121Sb", "quadrupole_coupling_size_MHz": 65.0, "highest_NQR_line_MHz": 19.5}}}, "structure": {"cell": {"a": 5.247, "c": 4.575}, "sites": [["La", "2e", 0, 0.5, 0.5], ["Co", "1b", 0, 0, 0.5], ["Ga", "1a", 0, 0, 0], ["Sb", "1c", 0.5, 0.5, 0]], "relaxed_in": "r²SCAN+rVV10", "starting_structure": "a calculated one from the Alexandria database"}, "ground_state": {"method": "r²SCAN+rVV10", "program": "dft", "energy_above_hull_meV_per_atom": 148, "magnetic_order": "none"}, "notes_on_the_results": {"notes": ["By Löwdin's projections, Sb's p orbital along the axis of Vzz holds 1.28 electrons, and the two across it 1.24 each on average. These counts move charge from anions to cations, so they compare only between sites with like neighbours, and to about 0.03 electron. In our tests an imbalance of under 0.2 electron followed the gradient poorly.", "At La, Co and Ga, a coarser mesh of k-points may change the gradient by up to a quarter, or by 0.04 × 10²¹ V/m² where it is small."]}, "run_times": {"this_property": ["r²SCAN+rVV10 single point with electric field gradients (5 atoms, 3,146 k-points): 20 s on 16 vCPUs (Intel Xeon).", "r²SCAN+rVV10 single point with electric field gradients (5 atoms, 1,458 k-points): 47 s on 4 vCPUs (Intel Xeon).", "r²SCAN+rVV10 single point (5 atoms, 686 k-points): 37 s on 4 vCPUs (Intel Xeon).", "Together these used 11 vCPU-minutes."]}}